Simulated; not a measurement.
{"formula": "CaNb3Se6", "space_group": "P6_3/mcm", "property": "electric field gradients and quadrupole couplings", "method": {"name": "r²SCAN", "program": "dft", "known_error": "In our tests on 74 crystals, 83 quadrupole couplings of various elements lay typically 10% from the measured ones, and within 25% four times in five, though small ones can be far off."}, "notes": ["The gradients are for atoms at rest. Vzz is the tensor's principal value of largest size. A coupling is the size of eQVzz/h, for the isotope's tabulated quadrupole moment Q (Stone, IAEA, INDC(NDS)-0833, 2021). A site's number counts its element's sites in the structure's order."], "caution": "Some of these results are doubtful; see the notes after them.", "structure": {"cell": {"a": 6.074, "c": 14.845}, "sites": [["Ca", "2b", 0, 0, 0], ["Nb", "2a", 0, 0, 0.25], ["Nb", "4c", "1/3", "2/3", 0.25], ["Se", "12k", 0.3373, 0, 0.1388]], "relaxed_in": "r²SCAN", "starting_structure": "a guess, made by putting other elements into another crystal's structure, and relaxing or resizing it with learned potentials"}, "values": {"sites": {"Ca": {"Vzz_1e21_V_per_m2": -2.33, "asymmetry": 0.0, "isotope": "43Ca", "quadrupole_coupling_size_MHz": 2.3, "highest_NQR_line_MHz": 0.493}, "Nb1": {"Vzz_1e21_V_per_m2": -5.44, "asymmetry": 0.0, "Vzz_axis": "along c", "isotope": "93Nb", "quadrupole_coupling_size_MHz": 42.1, "highest_NQR_line_MHz": 7.02}, "Nb2": {"Vzz_1e21_V_per_m2": -4.86, "asymmetry": 0.0, "Vzz_axis": "along c", "isotope": "93Nb", "quadrupole_coupling_size_MHz": 37.6, "highest_NQR_line_MHz": 6.27}, "Se": {"Vzz_1e21_V_per_m2": -4.83, "asymmetry": 0.27}}}, "ground_state": {"method": "r²SCAN", "program": "dft", "energy_above_hull_meV_per_atom": 0, "magnetic_order": "none"}, "notes_on_the_results": {"notes": ["By Löwdin's projections, Nb1's d orbitals hold 4.18 electrons, and dxy + dx²−y² − (dxz + dyz)/2 − dz² is −0.07, with z along the axis of Vzz; Nb2's d orbitals hold 4.19 electrons, and dxy + dx²−y² − (dxz + dyz)/2 − dz² is 0.00, with z along the axis of Vzz. These counts move charge from anions to cations, so they compare only between sites with like neighbours, and to about 0.03 electron. A positive imbalance makes Vzz more positive, but uneven p orbitals, which aren't counted, often outweigh it.", "At Ca and Se, a coarser mesh of k-points may change the gradient by up to a quarter, or by 0.04 × 10²¹ V/m² where it is small."]}, "run_times": {"this_property": ["r²SCAN single point with electric field gradients, 2 runs (20 atoms): 7 s (256 k-points) and 29 s (605 k-points) on 16 vCPUs.", "r²SCAN single point (20 atoms, 256 k-points): 38 s on 16 vCPUs (Intel Xeon).", "Together these used 20 vCPU-minutes."]}}